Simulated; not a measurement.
{"material": "P6₃/mmc Nb₄AlC₃(0001) on Fd-3m MgCu₂(111)", "family": "joints between two conductors", "design": {"substrate": "MgCu2", "film": "Nb4AlC3", "fit": 1}, "method": "One abrupt interface between two stoichiometric slabs in vacuum, at 0 K, with the film strained to the substrate. Indices are on the axes of each space group's standard setting. Each crystal was relaxed beforehand in r²SCAN+rVV10 in VASP. The learned potential PET-MAD ranked its faces and endings, and with D3 chose the arrangement, and but for magnetic metals and some other magnets set the film's thinning and inner displacements and each slab's far face, which DFT holds as they are. r²SCAN+rVV10 in our DFT code (PAW, 480 eV, dipole correction) relaxed up to 6 Å on each side of the interface, and the same atoms of each slab alone, for up to three pairs of endings. The values are those of the pair with the highest work of separation less the cost of its two cuts, which is the potential's less what the bare slabs gain in DFT.", "check_against_measurements": {"summary": "The works were compared with published values for 30 pairs. The 6 pairs of solid elements, whose values rest on estimated surface energies, were 0.27 J/m² off (root mean square), but the 24 of a metal on a carbide, nitride or boride, mostly measured as liquid drops and then raised by 28% (the median by which the solid metals' calculated surface energies exceed their liquids' measured surface tensions), were 1.3 J/m² too high on average, and their differences hardly beat predicting none (1.15 against 1.26 J/m²). The work functions of 41 faces, nearly all of elements, were 0.31 eV off, and 0.11 eV too low on average. Works between other compounds, and the distance, are unchecked. About a fifth of the library was added after this comparison: most of its magnets, ordered alloys and semimetals, every crystal of over 24 atoms, and those with Pr, Nd or a noble gas.", "properties": {"work of separation": {"bar": "missed, with an error in a change of 1.18 J/m², against a bar of 0.45 and 1.44 for predicting no change", "least_change_taken_as_resolved": "1.45 J/m²"}, "contact potential": {"bar": "missed, with an error in a change of 0.41 eV, against a bar of 0.30 and 0.82 for predicting no change", "least_change_taken_as_resolved": "0.45 eV"}}}, "warnings": ["Nothing tests how far the two crystals would react in time, or whether this interface could be grown. Other faces, endings or oxygen contents can give very different values."], "substrate": {"formula": "MgCu2", "space_group": "Fd-3m", "lattice_lengths_A": [6.94, 6.94, 6.94], "face": "(111)", "cells_in_the_ending": 1, "outer_planes_before_relaxing": "Cu₃, Mg at 1.5 Å, Cu at 2.0 Å, Mg at 2.5 Å", "on_the_relaxed_bare_face": "each element's outermost atom lies at a depth of 0.0 Å for Cu and 1.3 Å for Mg", "bare_work_function_eV": 4.51}, "film": {"formula": "Nb4AlC3", "space_group": "P6_3/mmc", "lattice_lengths_A": [3.135, 3.135, 24.262], "face": "(0001)", "cells_in_the_ending": 1, "outer_planes_before_relaxing": "Nb, C at 1.2 Å, Nb at 2.5 Å", "on_the_relaxed_bare_face": "each element's outermost atom lies at a depth of 0.0 Å for Nb, 1.1 Å for C and 9.6 Å for Al", "note": "The lattice lengths are the unstrained crystal's, and the bare levels the strained film's.", "bare_work_function_eV": 4.59}, "fit": "7 cells of Nb₄AlC₃(0001) on 3 of MgCu₂(111), with [5-4-10] along [1-21], in 62.6 Å² and 110 atoms; the film is strained by +2.5% and +2.5% in the plane and −1.9% along its normal", "values": {"work_of_separation_J_per_m2": 3.8, "shortest_distance_across_A": 2.52, "contact_potential_eV": 0.08}, "standard_errors": {}, "definitions": {"work_of_separation_J_per_m2": "The energy to part the interface into two relaxed slabs, with the film still strained.", "shortest_distance_across_A": "The shortest distance between an atom of the substrate and one of the film.", "contact_potential_eV": "The film's work function less the substrate's, on the bare faces that join."}, "search": ["the learned potential PET-MAD, with D3's dispersion, relaxed 96 placings of 6 pairs of endings, and has a work of separation of 4.14 J/m² for this one", "MgCu₂ ends, before relaxing and in one cell of its face, in Cu₃, Mg at 1.5 Å, Cu at 2.0 Å, Mg at 2.5 Å", "Nb₄AlC₃ ends, before relaxing and in one cell of its face, in Nb, C at 1.2 Å, Nb at 2.5 Å"], "other_endings": ["in the same DFT with Nb₄AlC₃ ending in Al, Nb at 2.3 Å, which ranks 0.43 J/m² behind: contact potential −0.30 eV and work of separation 3.39 J/m², with a bare work function of 4.21 eV for Nb₄AlC₃ and Al–Cu nearest across (its joined cell's furthest atom, of Al, moved 0.32 Å)", "in the same DFT with MgCu₂ ending in Mg, Cu at 0.5 Å, Mg at 1.0 Å, Cu₃ at 2.5 Å, which ranks 0.68 J/m² behind: contact potential +0.60 eV and work of separation 3.12 J/m², with a bare work function of 3.99 eV for MgCu₂ and Nb–Cu nearest across (its joined cell's furthest atom, of Mg, moved 0.41 Å)"], "bonding": "shortest distance across 2.52 Å (Nb–Cu, the film's atom first); contacts within 1.17 times their covalent radii and 0.7 Å of both atoms' shortest: Nb–Cu 32.0 per nm² at 2.52–3.11 Å", "structure": {"cell_A": [[0.0, 8.499, 0.0], [-7.361, -4.25, 0.0], [0.0, 0.0, 35.84]], "symbols": "Mg Cu Mg Cu Cu Cu Mg Cu Mg Cu Cu Cu Mg Cu Mg Cu Cu Cu Mg Cu Mg Cu Cu Cu Mg Cu Mg Cu Cu Cu Mg Cu Mg Cu Cu Cu Mg Cu Mg Cu Cu Cu Mg Cu Mg Cu Cu Cu Mg Cu Mg Cu Cu Cu Al Nb C Nb C Nb C Nb Al Nb C Nb C Nb C Nb Al Nb C Nb C Nb C Nb Al Nb C Nb C Nb C Nb Al Nb C Nb C Nb C Nb Al Nb C Nb C Nb C Nb Al Nb C Nb C Nb C Nb", "substrate_atoms": 54, "positions_from_the_learned_potential_A": [[-4.91, -0.0, 6.84], [-4.91, 2.83, 7.26], [-2.46, 1.42, 7.77], [-6.14, 3.54, 9.25], [-3.68, 3.54, 9.25], [-4.91, 1.42, 9.25], [-2.45, 1.42, 10.77], [-4.91, -0.0, 11.24], [-4.91, 2.83, 11.72], [-1.21, 0.71, 13.2], [-3.67, 0.71, 13.22], [-2.44, 2.84, 13.22], [-4.86, 2.87, 14.62], [-2.37, 1.4, 15.17], [-4.97, -0.07, 15.78], [-3.78, 1.98, 16.96], [-6.07, 2.24, 16.9], [-2.59, -0.04, 17.15], [-0.0, -0.0, 6.84], [-0.0, 2.83, 7.26], [-4.91, 5.67, 7.77], [-1.23, 3.54, 9.25], [-6.14, -0.71, 9.25], [-0.0, 1.42, 9.25], [-4.91, 5.67, 10.77], [-0.0, 8.5, 11.24], [-0.0, 2.83, 11.72], [-3.67, 4.97, 13.25], [-6.13, -3.54, 13.22], [-4.91, -1.41, 13.24], [-0.04, 2.85, 14.74], [-4.95, -2.83, 15.23], [-7.35, -4.16, 15.9], [-6.2, -2.09, 17.26], [-1.29, 2.13, 17.26], [-4.76, 4.16, 17.14], [-2.46, 4.25, 6.84], [-2.45, -1.42, 7.26], [-0.0, 5.67, 7.77], [-3.68, -0.71, 9.25], [-1.23, -0.71, 9.25], [-2.46, 5.67, 9.25], [-0.0, 5.67, 10.77], [-2.45, 4.25, 11.24], [-2.45, 7.08, 11.72], [-6.14, 0.71, 13.22], [-1.24, 4.96, 13.21], [-0.0, 7.09, 13.21], [-2.45, 7.07, 14.74], [-0.06, 5.68, 15.15], [-2.39, 4.27, 16.01], [-1.12, 6.56, 17.2], [-3.72, -2.14, 17.22], [-7.3, 0.14, 17.22], [-2.64, -1.06, 29.0], [-4.39, -0.45, 26.82], [-4.04, -2.27, 25.68], [-2.64, -1.05, 24.4], [-4.39, -0.45, 23.09], [-4.02, -2.24, 21.79], [-2.65, -1.05, 20.41], [-4.44, -0.44, 19.27], [-6.84, 3.79, 29.0], [-1.24, 0.16, 26.82], [-0.88, 6.84, 25.68], [-6.84, 3.8, 24.4], [-1.25, 0.16, 23.09], [-0.89, 6.85, 21.79], [-6.84, 3.79, 20.45], [-1.2, 0.17, 19.34], [-0.54, 5.01, 29.0], [-2.29, 5.62, 26.82], [-1.94, 3.8, 25.68], [-0.53, 5.02, 24.4], [-2.29, 5.62, 23.09], [-1.95, 3.8, 21.8], [-0.55, 5.01, 20.51], [-2.29, 5.61, 19.35], [-3.69, 4.4, 29.0], [-5.44, 5.02, 26.82], [-5.09, 3.2, 25.68], [-3.69, 4.41, 24.4], [-5.43, 5.02, 23.09], [-5.1, 3.19, 21.78], [-3.69, 4.42, 20.48], [-5.44, 5.05, 19.41], [-4.74, 1.37, 29.0], [-6.49, 1.98, 26.82], [-6.14, 0.16, 25.68], [-4.74, 1.37, 24.4], [-6.5, 1.99, 23.09], [-6.12, 0.18, 21.79], [-4.73, 1.38, 20.41], [-6.54, 1.95, 19.37], [-5.79, -1.67, 29.0], [-0.18, 3.2, 26.82], [-7.19, -2.88, 25.68], [-5.79, -1.66, 24.4], [-0.18, 3.2, 23.09], [-7.2, -2.88, 21.8], [-5.77, -1.64, 20.51], [-0.18, 3.16, 19.45], [-1.59, 1.97, 29.0], [-3.34, 2.59, 26.82], [-2.99, 0.77, 25.68], [-1.59, 1.98, 24.4], [-3.34, 2.57, 23.09], [-3.0, 0.75, 21.76], [-1.6, 1.96, 20.51], [-3.31, 2.62, 19.36]], "relaxed_positions_A": [[-4.91, -0.0, 6.84], [-4.91, 2.83, 7.26], [-2.46, 1.42, 7.77], [-6.14, 3.54, 9.25], [-3.68, 3.54, 9.25], [-4.91, 1.42, 9.25], [-2.45, 1.42, 10.77], [-4.91, -0.0, 11.24], [-4.91, 2.83, 11.72], [-1.21, 0.71, 13.21], [-3.68, 0.71, 13.23], [-2.44, 2.84, 13.23], [-4.85, 2.87, 14.63], [-2.37, 1.38, 15.18], [-4.96, -0.06, 15.81], [-3.76, 1.96, 16.99], [-6.06, 2.22, 16.94], [-2.58, -0.05, 17.17], [-0.0, -0.0, 6.84], [-0.0, 2.83, 7.26], [-4.91, 5.67, 7.77], [-1.23, 3.54, 9.25], [-6.14, -0.71, 9.25], [-0.0, 1.42, 9.25], [-4.91, 5.67, 10.77], [-0.0, 8.5, 11.24], [0.0, 2.83, 11.72], [-3.68, 4.97, 13.26], [-6.14, -3.53, 13.24], [-4.92, -1.41, 13.26], [-0.03, 2.85, 14.74], [-4.94, -2.84, 15.24], [-7.33, -4.17, 16.0], [-6.16, -2.05, 17.27], [-1.27, 2.11, 17.28], [-4.74, 4.16, 17.15], [-2.46, 4.25, 6.84], [-2.45, -1.42, 7.26], [-0.0, 5.67, 7.77], [-3.68, -0.71, 9.25], [-1.23, -0.71, 9.25], [-2.46, 5.67, 9.25], [-0.0, 5.67, 10.77], [-2.45, 4.25, 11.24], [-2.45, 7.08, 11.72], [-6.14, 0.71, 13.23], [-1.24, 4.96, 13.23], [-0.0, 7.1, 13.22], [-2.44, 7.07, 14.75], [-0.04, 5.68, 15.17], [-2.38, 4.26, 16.05], [-1.14, 6.52, 17.24], [-3.71, -2.14, 17.25], [-7.32, 0.12, 17.23], [-2.65, -1.08, 29.04], [-4.4, -0.46, 26.87], [-4.05, -2.28, 25.73], [-2.65, -1.07, 24.44], [-4.41, -0.46, 23.13], [-4.05, -2.26, 21.79], [-2.66, -1.06, 20.48], [-4.44, -0.46, 19.31], [-6.86, 3.78, 29.04], [-1.25, 0.15, 26.87], [-0.9, 6.82, 25.73], [-6.86, 3.79, 24.44], [-1.26, 0.15, 23.14], [-0.9, 6.83, 21.81], [-6.85, 3.78, 20.51], [-1.22, 0.15, 19.37], [-0.55, 4.99, 29.04], [-2.3, 5.61, 26.87], [-1.95, 3.79, 25.73], [-0.55, 5.0, 24.44], [-2.3, 5.61, 23.14], [-1.96, 3.79, 21.83], [-0.56, 5.01, 20.56], [-2.3, 5.59, 19.38], [-3.7, 4.39, 29.04], [-5.46, 5.0, 26.87], [-5.1, 3.18, 25.73], [-3.7, 4.4, 24.44], [-5.46, 5.0, 23.14], [-5.1, 3.19, 21.8], [-3.71, 4.41, 20.53], [-5.46, 5.02, 19.41], [-4.76, 1.35, 29.04], [-6.51, 1.97, 26.87], [-6.16, 0.15, 25.73], [-4.75, 1.36, 24.44], [-6.51, 1.97, 23.14], [-6.15, 0.15, 21.81], [-4.75, 1.37, 20.49], [-6.55, 1.95, 19.39], [-5.81, -1.68, 29.04], [-0.2, 3.18, 26.87], [-7.21, -2.89, 25.73], [-5.81, -1.68, 24.44], [-0.2, 3.18, 23.14], [-7.21, -2.9, 21.82], [-5.79, -1.66, 20.55], [-0.2, 3.16, 19.47], [-1.6, 1.96, 29.04], [-3.35, 2.57, 26.87], [-3.0, 0.75, 25.73], [-1.6, 1.97, 24.44], [-3.36, 2.57, 23.14], [-3.0, 0.75, 21.78], [-1.62, 1.95, 20.55], [-3.33, 2.6, 19.39]], "largest_force_eV_per_A": 0.05}, "run_times": ["structure search with the learned potential PET-MAD and D3 (110 atoms): 216 s on 16 vCPUs (AMD EPYC).", "r²SCAN+rVV10 relaxation of a slab in our DFT code, 7 runs (54 to 110 atoms): 79 to 506 s each on 16 vCPUs (Intel Xeon).", "r²SCAN+rVV10 single point of a slab in our DFT code, 7 runs (54 to 110 atoms): 47 to 390 s each on 16 vCPUs (Intel Xeon)."]}